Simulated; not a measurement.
{"formula": "BaLa2Ni4Ga2", "space_group": "C2/m", "property": "optical response and colour of a metal", "method": {"name": "r²SCAN", "program": "dft", "known_error": "In our tests on 21 metals, its reflectance near 633 nm missed the measured one by 4 percentage points in the median, but by 19 to 28 in copper, TiN and AuAl₂, and in an earlier test by 38 in VN."}, "notes": ["The spectrum is that of independent particles, without local fields or spin–orbit coupling. The free electrons' damping isn't calculated, but taken as 0.1 eV. The transitions between bands are smeared by 0.1 eV, and their lifetimes, which would smooth peaks and dips, are left out.", "A reflectance is a flat surface's at normal incidence, and the colour is that of its mirror reflection in daylight. They and ε are means over polarisations. The film is free-standing and has that mean ε, and the sunlight is AM1.5G. The sphere is far smaller than the wavelength, and a value for a range is a mean over photon energy.", "r²SCAN misplaces the f levels of La, so the transitions from or to them are unreliable.", "The lowest plasmon is taken as the first energy at which ε₁ rises through zero with an ε₂ under 2, or under 5 if that zero is sharp. The strongest peak of energy loss can lie far higher. Over 8 eV ε₁ often grazes zero, so the plasmon can be many eV wide, and another zero could have counted. Its energy hasn't been tested against measurement."], "structure": {"cell": {"a": 10.978, "b": 4.209, "c": 8.098, "beta": 100}, "sites": [["Ba", "2a", 0, 0, 0], ["La", "4i", 0.3813, 0, 0.6135], ["Ni", "4i", 0.0949, 0, 0.6321], ["Ni", "4i", 0.2526, 0, 0.908], ["Ga", "4i", 0.317, 0, 0.2155]], "relaxed_in": "r²SCAN", "starting_structure": "a calculated one from the Open Quantum Materials Database"}, "values": {"unscreened_plasma_energy_of_free_electrons_eV": 2.93, "least_unscreened_plasma_energy_over_polarisations_eV": 2.22, "polarisation_of_plasmon_and_onset": "in the direction in which the crystal conducts best", "lowest_plasmon_eV": 11.68, "interband_onset_eV": null, "reflectance_percent": {"450 nm": 52, "550 nm": 51, "633 nm": 54, "650 nm": 55}, "permittivity_at_633_nm": {"ε1": -0.83, "ε2": 18}, "interband_ε2": {"0.5 eV": 71, "0.75 eV": 46, "1 eV": 32, "1.25 eV": 25, "1.5 eV": 20, "2 eV": 18, "3 eV": 13, "5 eV": 5.8}, "plasmonic_quality_−ε1/ε2_at_633_nm": 0.05, "colour_CIELAB": {"L*": 77, "a*": 1, "b*": 0, "C*": 1}, "sunlight_absorbed_by_an_opaque_piece_percent": 43, "daylight_through_a_10_nm_film_percent": 26, "width_of_hyperbolic_range_eV": 0.0, "absorption_of_a_small_sphere_in_water_um2_per_um3": {"400 to 700 nm": 17, "700 to 1350 nm": 5.7}, "mean_interband_ε2_from_800_to_2500_nm": 36}, "ground_state": {"method": "r²SCAN", "program": "dft", "energy_above_hull_meV_per_atom": 68, "magnetic_order": "none"}, "notes_on_the_results": {"notes": ["The free electrons' plasma energy is 2.93 eV (3.6 along b, 2.7 at 31° from c and 2.2 at 21° from a). The plasmon is given for light polarised in the direction in which the crystal conducts best. With the transitions between bands, the lowest plasmon lies at 11.68 eV, where that polarisation's ε₁ rises through zero and ε₂, with the free electrons' part, is 0.80.", "For light polarised in the direction in which the crystal conducts best, the ε₂ of the transitions between bands is already over 1 at 0.3 eV, the lowest energy that is looked at, so no onset is given. A clear window, in which it stays under 1 just above the plasmon, is looked for only where the plasmon lies under 5 eV.", "At 633 nm, by axis, ε is −4.6 + 18i at 30° from c, −3.8 + 16i along b and 5.9 + 19i at 20° from a. Depending on the polarisation, the reflectance runs from 50 to 57%, a contrast of 8 points by the unrounded values.", "The absorption of a small sphere of it in water has no strong, clear peak between 0.5 and 5 eV, but rises to 86 μm² per μm³ by 5 eV. The sphere's plasmon needs ε₁ near −3.5 and a small ε₂.", "From 0.38 eV to 2.97 eV, ε₁ is negative for one polarisation and positive for another. But to count as hyperbolic it has to be larger in size than ε₂ in both, and no such range is 0.05 eV wide. Within that stretch it comes nearest at 1.53 eV, where ε is −6.8 + 19i along b and 6.3 + 18i at 22° from a."]}, "run_times": {"this_property": ["r²SCAN single point with independent-particle optics (9 atoms, 360 k-points, 180-point k-mesh for the optics, 168 bands, k·p interpolation between the k-points): 3.7 min on 4 vCPUs (Intel Xeon)."]}}